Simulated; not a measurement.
{"formula": "Ag2In2TeS3", "space_group": "C2", "property": "core-level binding energy in X-ray photoemission", "of": {"line": "Ag 3d5/2"}, "method": {"name": "HSE06 without the valence electrons' spin–orbit coupling, with a core electron taken out of one atom in a supercell of 48 atoms, and the valence electrons relaxed (ΔSCF)", "program": "dft", "known_error": "In our tests without moments, this calculation in HSE06 put 15 measured lines of elements past Ti too low by 0.4 to 2.8 eV, so only differences between one element's crystals should be set against measurements."}, "notes": ["The hole leaves the supercell charged. The DFT code adds 0.26 eV for its periodic images, with the electrons' permittivity of 7.3 to 7.6 that it gives in r²SCAN.", "Counted from the valence band's top, an energy tells as much of that top as of the atom's charge, and a spectrum that is counted from the Fermi level would lie higher.", "If the valence band's top is mainly of the p states of Te, spin–orbit coupling would raise it, and the energy with it, by tenths of an eV.", "The energies are the calculation's own, with no measured line to set their scale. In the supercell, the DFT code's search for a lower state of the electrons was off. Satellites, vibrations and surfaces are left out.", "The remaining notes are on the crystal's structure and ground state.", "r²SCAN+rVV10 puts Cu's and Ag's filled d levels too high, so such a compound's gap is typically 0.6 to 1.1 eV too narrow, and can close."], "structure": {"cell": {"a": 13.012, "b": 5.93, "c": 6.091, "beta": 116.75}, "sites": [["Ag", "4c", 0.1423, 0, 0.8636], ["In", "4c", 0.1276, 0.4635, 0.3885], ["Te", "2a", 0, 0.7439, 0], ["S", "2b", 0, 0.2295, 0.5], ["S", "4c", 0.2488, 0.2185, 0.2667]], "relaxed_in": "r²SCAN+rVV10", "starting_structure": "a calculated one, made by putting other elements into a structure from the Materials Project or the Crystallography Open Database and relaxing it with the learned potential PET-OMat"}, "values": {"binding_energy_from_the_valence_band_top_eV": 365.06, "counted_from": "the valence band's top"}, "ground_state": {"method": "r²SCAN+rVV10", "program": "dft", "energy_above_hull_meV_per_atom": 43, "magnetic_order": "none"}, "notes_on_the_results": {"notes": ["The same calculation in plain r²SCAN gives 367.70 eV. Part of that difference is the core's own, and alike in all of the element's crystals."]}, "run_times": {"this_property": ["HSE06 single point (8 atoms, 48 k-points): 41 s on 16 vCPUs (Intel Xeon).", "r²SCAN DFPT permittivity and Born charges with their ground state (8 atoms, 147 k-points, further k-points of its own for the field's response): 2.8 min on 16 vCPUs (Intel Xeon).", "pydefect, image-charge correction: 2 s on 4 vCPUs (AMD EPYC).", "HSE06 ΔSCF core-level binding energy from a ground state and a spin-polarised core-hole run (48 atoms, 9 k-points): 30 min on 32 vCPUs (AMD EPYC).", "r²SCAN+rVV10 single point (8 atoms, 54 k-points): 21 s on 4 vCPUs (Intel Xeon).", "r²SCAN single point (8 atoms, 54 k-points): 14 s on 4 vCPUs (Intel Xeon).", "r²SCAN ΔSCF core-level binding energy from a ground state and a spin-polarised core-hole run (48 atoms, 9 k-points): 3.8 min on 16 vCPUs (Intel Xeon).", "Together these used 18 vCPU-hours."]}}